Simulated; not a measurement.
{"formula": "Sn2P2S6", "space_group": "Pc", "property": "quasiparticle band gap", "method": {"name": "G₀W₀ from r²SCAN, without phonons or spin–orbit coupling, but for the values that name the coupling", "program": "dft", "known_error": "In our tests on 16 semiconductors with heavy atoms, none an oxide, G₀W₀ from r²SCAN missed the measured band gap by 0.2 eV on average without spin–orbit coupling, and by 0.13 with it."}, "notes": ["For the gap with spin–orbit coupling, each band edge is moved as the coupling moves it in r²SCAN.", "The DFT code gives the quasiparticle levels, and our own scripts extrapolate them in plane waves and k-points and interpolate them onto a denser mesh of k-points.", "Coordinates of k are in the reciprocal axes of the conventional cell."], "caution": "The crystal's structure or ground state is in some doubt; see the notes after the results.", "values": {"band_gap_eV": 3.26, "gap_type": "indirect", "valence_top_at": "near k = (0.07, 0.3, −0.07)", "conduction_bottom_at": "near k = (0.5, 0.21, −1)", "least_direct_gap_eV": 3.35, "least_direct_gap_at": "zone-boundary point k = (0.5, 0, −1)", "numerical_error_eV": 0.06, "quasiparticle_weight_at_valence_top": 0.77, "quasiparticle_weight_at_conduction_bottom": 0.79, "gap_between_the_same_states_in_r²SCAN_eV": 2.38, "gap_between_the_same_states_with_bare_exchange_eV": 7.9, "band_gap_with_spin_orbit_eV": 3.22, "valence_top_with_spin_orbit_at": "near k = (0.16, 0.31, −0.19)", "least_direct_gap_with_spin_orbit_eV": 3.32}, "structure": {"cell": {"a": 6.601, "b": 7.577, "c": 11.885, "beta": 123.88}, "sites": [["Sn", "2a", 0, 0.1042, 0], ["Sn", "2a", 0.4599, 0.3623, 0.5175], ["P", "2a", 0.08, 0.3628, 0.6414], ["P", "2a", 0.3289, 0.1435, 0.7708], ["S", "2a", 0.101, 0.0527, 0.2494], ["S", "2a", 0.3121, 0.4507, 0.1524], ["S", "2a", 0.4889, 0.0681, 0.6723], ["S", "2a", 0.5569, 0.2309, 0.9612], ["S", "2a", 0.8575, 0.2513, 0.4562], ["S", "2a", 0.905, 0.4525, 0.726]], "relaxed_in": "r²SCAN", "starting_structure": "a measured one from the Crystallography Open Database"}, "ground_state": {"method": "r²SCAN", "program": "dft", "energy_above_hull_meV_per_atom": 0, "band_gap_eV": 2.38, "band_gap_with_spin_orbit_eV": 2.34, "magnetic_order": "none"}, "notes_on_the_results": {"notes": ["On 16 k-points, with the screening and the empty bands cut off at 100 eV, G₀W₀'s gap is an unconverged 3.11 eV. Extrapolating the mesh, from 8 and 16 points, changes that by 0.00 eV. Extrapolating the basis, by runs with harder PAW files and cutoffs of up to 260 eV on a coarser mesh, and by a remainder that is fitted to higher cutoffs in small cells, changes it by +0.15 eV. An edge lies between the mesh's points, where the correction is interpolated. The numerical error is about ±0.06 eV, mostly from the basis.", "The remaining notes are on the crystal's structure and ground state.", "Its volume ends 8% larger than in the measured structure from which it began, which is beyond the usual error."]}, "run_times": {"this_property": ["G₀W₀@r²SCAN quasiparticle energies with their ground state, 3 runs (20 atoms): from 46 s (2 k-points, 2,465 bands, 165 eV screening cutoff) to 2.9 min (16 k-points, 1,195 bands, 100 eV screening cutoff) on 16 vCPUs, summing to 4.7 min.", "G₀W₀@r²SCAN quasiparticle energies with their ground state, 2 runs (20 atoms, 2 k-points): 28 s (1,195 bands, 100 eV screening cutoff) and 47 s (1,296 bands, 105 eV screening cutoff) on 4 vCPUs (Intel Xeon).", "G₀W₀@r²SCAN quasiparticle energies with their ground state (20 atoms, 2 k-points, 4,788 bands, 260 eV screening cutoff): 1.8 min on 60 vCPUs (Intel Xeon).", "r²SCAN single point with band energies, 2 runs (20 atoms, 24 k-points): 16 s (bands at 4 k-points) and 17 s (bands at 2 k-points) on 4 vCPUs (Intel Xeon).", "r²SCAN+SOC single point with band energies (20 atoms, 24 k-points, with a search for the band edges over many further k-points): 25 s on 16 vCPUs (AMD EPYC).", "Together these used 3.3 vCPU-hours."]}}